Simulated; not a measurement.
{"formula": "MgNbCo2", "space_group": "Fm-3m", "property": "Bader charges", "method": {"name": "r²SCAN, with Bader's analysis of the density", "program": "our DFT code", "known_error": "In our tests on over 100 crystals, our DFT code's and VASP's mean charges of an element differed by 0.01 e in the median, and by about 0.3 e at most, in perchlorates, where our DFT code's match a calculation with all the electrons."}, "notes": ["A Bader charge is not an oxidation state: in a salt it's usually smaller, and in an alloy it also counts how the atoms share the space.", "Our own script averages the atoms' charges, and gives any maximum of the density on a bond between two like atoms of a non-metal or metalloid to those atoms.", "Electrons between the atoms, as in an electride, count as an atom's unless the density has a maximum there.", "The remaining notes are on the crystal's structure and ground state.", "r²SCAN puts the magnetic metals Cr, Fe and Co too low in energy beside many of their compounds, so one that has been made can seem unstable, most of all where that element is among its competing phases.", "r²SCAN can give a metal moments that are too large, or that the real one lacks, and can choose the wrong order."], "caution": "The crystal's structure or ground state is in some doubt; see the notes after the results.", "structure": {"cell": {"a": 6.064}, "sites": [["Mg", "4a", 0, 0, 0], ["Nb", "4b", 0.5, 0.5, 0.5], ["Co", "8c", 0.25, 0.25, 0.25]], "relaxed_in": "r²SCAN", "starting_structure": "a calculated one from the Alexandria database"}, "values": {"mean_charges_e": {"Mg": 1.57, "Nb": 0.76, "Co": -1.17}, "mean_basin_volumes_Å3": {"Mg": 5.0, "Nb": 15.7, "Co": 17.6}}, "ground_state": {"method": "r²SCAN", "program": "our DFT code", "energy_above_hull_meV_per_atom": 12, "magnetic_order": "antiferromagnetic"}, "notes_on_the_results": {"notes": ["The remaining notes are on the crystal's structure and ground state.", "In its magnetic order, a distortion strains the crystal by up to 2.2%, which is averaged out in the structure that is given."]}, "run_times": {"this_property": ["Our DFT code, r²SCAN single point with Bader charges (8 atoms, 768 k-points, spin-polarised): 54 s on 4 vCPUs (AMD EPYC)."]}}